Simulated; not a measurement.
{"material": "A free film of tetragonal (P4₂/nmc) ZrO2 with (100) faces, 4 layers of cations thick, at its crystal's own lattice, bare", "series": ["A free film of tetragonal (P4₂/nmc) ZrO2 with (100) faces, at its crystal's own lattice, bare. What changes is the thickness.", "A free film of a compound in the phase tetragonal (P4₂/nmc) with (100) faces, 4 layers of cations thick, at its crystal's own lattice, bare. What changes is the compound.", "A free film of ZrO2 with faces that come from the fluorite cube's {110}, 4 layers of cations thick, at its crystal's own lattice, bare. What changes is the phase and its face."], "method": "Plane-wave PAW DFT in VASP 6.6.1, with static nuclei and a 600 eV cutoff, on a neutral periodic film of Zr8O16 with 14 Å of vacuum and a dipole correction. It was cut from the crystal's r²SCAN+rVV10 structure (indexed on a cell of 3.595, 3.595 and 5.204 Å at 90.0°, 90.0° and 90.0°), with a face of 5.204 × 7.189 Å at 90.0°. Energies are on a 2×1 k-mesh that is shifted off Γ. Levels are on a 2×2 one with Γ, which can miss a band's edge, and so are HSE06's energies, as differences from r²SCAN+rVV10's. One-shot HSE06 is HSE06's energy and levels on r²SCAN+rVV10's orbitals, without self-consistency. There is no vibrational energy, substrate or electrode. The learned potential PET-MAD, with an electrostatic term of ours, relaxed 209 arrangements of a face on 1 cut between the layers of cations, with the inside held, and then 16 whole films. It also relaxed 11 starts made from the forms that like films take at another thickness or strain, in a smaller cell or in a like compound. With steps from PET-MAD, r²SCAN+rVV10 relaxed 2 structures, and this is the lowest. The others ended +0.00 eV from it. One that only DFT keeps may have little or no barrier against leaving its phase. No larger cell was searched, and no other phase unless this film or a like one fell into it. Every atom was free, with no symmetry. The other functionals' values are single points on that structure and on its crystal's. By our own marks, a film keeps its phase if at most a twentieth of its middle layers' bonds break, as few are new, and as vectors they lie within 0.3 Å of the crystal's on average, and keep 40% of the differences between their lengths. A bond that moves by over 1.2 Å counts as broken.", "known_errors": ["r²SCAN+rVV10's bare surface energies, as means over Wulff shapes, against 17 measured on oxides, nearly all by calorimetry on powders: 28% off on average (our mark is 25%), and 7 are too large in size; the changes between them are 79% off (mark 50%), and 37 of 49 go the right way. This missed our marks. The measurements disagree too: monoclinic ZrO2 has 3.45 J/m² by its heat of solution (Radha et al., 2009), and 1.93 by that of adsorbing water (Drazin and Castro, 2015).", "r²SCAN+rVV10's shifts of the outer atoms, against 18 from diffraction on TiO2, Al2O3, MgO and ZnO: 64% off on average (our mark is 40%), and 12 are too large in size; 16 of 18 have the right sign. This missed our marks.", "The crystals' ionisation energies in HSE06, one-shot or self-consistent, against 9 from photoemission on oxides and GaN: 7% off on average (our mark is 10%), and 3 are too large in size; the changes between them are 71% off (mark 50%), and 24 of 27 go the right way. This missed our marks.", "A search with twice the effort, from another seed, found a lower form, by over 0.02 J/m², in 0 of 40 bare films that keep their phase. The largest gain was 0.00 J/m², or 0% of their mean surface energy.", "The records give the forms so found, but a film with no such start may have missed as much.", "In PBEsol, Quantum ESPRESSO's energies for each area differ from VASP's by 1.1% on average, in 82 of our bare films.", "On average over the 319 of our bare ZrO2 films that had both, one-shot HSE06 differs from self-consistent HSE06 by 0.2% in the energy for each area, +0.05 eV (+0.6%) in the ionisation energy and +0.12 eV (+2.4%) in the gap."], "doubts": ["Some of these results are doubtful; see the notes after them."], "thickness_at_the_crystal's_density_nm": 0.72, "r²SCAN+rVV10_phase": "Of the 32 bonds that its middle has as cut, it has broken 4, and it has made 0 new. As vectors they lie 0.52 Å from the crystal's, and have 119% of the differences between their lengths. The coordination there is 6.4. So it has left its phase, as it was cut.", "energies": {"about": "The film's energy over that of its crystal, for the area of its two faces, so it's their mean.", "excess_energy_J_per_m2": {"r²SCAN+rVV10": 1.44, "r²SCAN": 1.201, "PBEsol": 1.092, "LDA": 1.325, "one-shot HSE06": 1.075, "HSE06": 1.074, "spread_as_percent_of_the_main_value": 25}, "the_compound's_usual_phase": "monoclinic (P2₁/c)", "the_film's_energy_over_that_phase's_crystal_meV_per_cation": {"r²SCAN+rVV10": 901.5, "r²SCAN": 781.0, "PBEsol": 716.3, "LDA": 828.5, "one-shot HSE06": 724.4, "HSE06": 722.1}, "its_own_crystal's_part_of_that_meV_per_cation": {"r²SCAN+rVV10": 60.9, "r²SCAN": 79.8, "PBEsol": 78.7, "LDA": 54.7, "one-shot HSE06": 96.6, "HSE06": 95.3}}, "r²SCAN+rVV10_stress": {"about": "The film's stress beyond its crystal's, as the mean of its two faces. It's positive where a face would shrink, and x is along the cell's first axis.", "excess_stress_N_per_m": {"xx": -3.6, "yy": 6.6, "xy": -0.02}}, "levels_eV": {"the_top's_vacuum_over_the_bottom's": {"r²SCAN+rVV10": 0.0, "r²SCAN": 0.0, "PBEsol": 0.0, "LDA": 0.0, "HSE06": 0.0}, "about_the_edges": "Against the vacuum beside each face. The film's own edges are its last filled and first empty levels, wherever in the film they lie.", "the_film's_own_edges": {"r²SCAN+rVV10": {"top": {"ionisation_energy": 6.13, "electron_affinity": 2.14}, "bottom": {"ionisation_energy": 6.13, "electron_affinity": 2.14}, "gap": 3.99}, "one-shot HSE06": {"top": {"ionisation_energy": 6.89, "electron_affinity": 1.72}, "bottom": {"ionisation_energy": 6.89, "electron_affinity": 1.72}, "gap": 5.17}, "HSE06": {"top": {"ionisation_energy": 6.83, "electron_affinity": 1.76}, "bottom": {"ionisation_energy": 6.83, "electron_affinity": 1.76}, "gap": 5.08}}}, "r²SCAN+rVV10_structure": {"about": "Coordinations are Hoppe's effective ones, with their weighted bond lengths. An anion's charge is Bader's, with its hydrogens'. A face's anions are those down to 1.2 Å under its outer layer of cations.", "space_group_within_0.05_A": "P2_1/m", "its_cut_leaves_two_like_faces": true, "the_crystal": {"coordination": 6.7, "bond_A": 2.156, "bader_charge_e": 2.69, "anions": ["8 O on 4 cations at 2.23 Å, -1.34 e"]}, "layers_of_cations_from_the_top": {"coordination": [5.6, 6.4, 6.4, 5.6], "bond_A": [2.113, 2.134, 2.134, 2.113], "bader_charge_e": [2.61, 2.63, 2.63, 2.61]}, "spacings_between_them_A": [1.114, 2.626, 1.114], "their_changes_from_the_crystal's_percent": [-38.0, 46.1, -38.0], "each_face's_anions_and_any_foreign_ones_inside": {"top": ["4 O on 3 cations at 2.15 Å, -1.31 e"], "bottom": ["4 O on 3 cations at 2.15 Å, -1.31 e"]}, "cell_A": [[5.204, 0.0, 0.0], [0.0, 7.189, 0.0], [0.0, 0.0, 19.7]], "fractional_positions": {"O": "0.3164 0.9997 0.6439; 0.3164 0.4997 0.6439; 0.8487 0.4996 0.6411; 0.8487 0.9996 0.6411; 0.3709 0.7496 0.5518; 0.3709 0.2496 0.5518; 0.8523 0.2496 0.5436; 0.8523 0.7496 0.5436; 0.6472 0.9996 0.4564; 0.6472 0.4996 0.4564; 0.1287 0.9996 0.4482; 0.1287 0.4996 0.4482; 0.6508 0.7496 0.3589; 0.6508 0.2496 0.3589; 0.1831 0.7496 0.3561; 0.1831 0.2496 0.3561", "Zr": "0.0966 0.7496 0.6232; 0.0966 0.2496 0.6232; 0.5869 0.4996 0.5666; 0.5869 0.9996 0.5666; 0.9126 0.7496 0.4333; 0.9126 0.2496 0.4333; 0.4029 0.9996 0.3768; 0.4029 0.4996 0.3768"}}, "notes_on_the_results": {"doubts": ["This film has left the phase that it was cut from, so its values are those of what it became, and its energy for each area isn't that phase's surface energy. "]}, "run_times": ["a crystal's r²SCAN+rVV10 relaxation in VASP, with steps from PET-MAD, 10 runs (12 to 24 atoms): 274 to 1,537 s each on 16 vCPUs (AMD EPYC, Intel Xeon).", "a search of the faces with the learned potential PET-MAD, 2 runs (24 atoms): 133 to 319 s each on 16 vCPUs (AMD EPYC).", "a film's r²SCAN+rVV10 relaxation in VASP, with steps from PET-MAD, 2 runs (24 atoms): 396 to 1,444 s each on 8 vCPUs (AMD EPYC).", "relaxations with the learned potential PET-MAD, 3 runs (24 atoms): 42 to 57 s each on 8 vCPUs (AMD EPYC).", "a film's single points in VASP, in r²SCAN+rVV10, r²SCAN, PBEsol and the LDA, with Bader's charges by critic2 (24 atoms): 342 s on 8 vCPUs (AMD EPYC).", "a film's one-shot HSE06 single point in VASP, after one in r²SCAN+rVV10 (24 atoms): 168 s on 16 vCPUs (AMD EPYC).", "a film's HSE06 single point in VASP, after one in r²SCAN+rVV10 (24 atoms): 1,080 s on 16 vCPUs (AMD EPYC).", "a crystal's single points in VASP, in r²SCAN+rVV10, r²SCAN, PBEsol and the LDA, with Bader's charges by critic2 (12 atoms): 193 s on 8 vCPUs (AMD EPYC).", "a crystal's one-shot HSE06 single point in VASP, after one in r²SCAN+rVV10, 3 runs (12 atoms): 183 to 250 s each on 8 vCPUs (AMD EPYC).", "a crystal's HSE06 single point in VASP, after one in r²SCAN+rVV10, 3 runs (12 atoms): 925 to 1,148 s each on 32 vCPUs (AMD EPYC).", "a crystal's single points in VASP, in r²SCAN+rVV10, r²SCAN, PBEsol and the LDA, with Bader's charges by critic2, 2 runs (12 atoms): 155 to 179 s each on 16 vCPUs (AMD EPYC).", "a crystal's r²SCAN+rVV10 relaxation in VASP, with steps from PET-MAD, 2 runs (12 atoms): 330 to 446 s each on 8 vCPUs (Intel Xeon)."]}